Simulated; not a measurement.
{"formula": "CrTiMoO6", "space_group": "P4_2nm", "property": "Bader charges", "method": {"name": "r²SCAN+U (U = 1 eV on Cr, 1.4 eV on Ti and 2.7 eV on Mo), with Bader's analysis of the density", "program": "our DFT code", "known_error": "In our tests on over 100 crystals, our DFT code's and VASP's mean charges of an element differed by 0.01 e in the median, and by about 0.3 e at most, in perchlorates, where our DFT code's match a calculation with all the electrons."}, "notes": ["A Bader charge is not an oxidation state: in a salt it's usually smaller, and in an alloy it also counts how the atoms share the space.", "Our own script averages the atoms' charges, and gives any maximum of the density on a bond between two like atoms of a non-metal or metalloid to those atoms.", "The remaining notes are on the crystal's structure and ground state.", "The gap in r²SCAN+U may be too narrow, but a U on Mo or W can also open a gap in a crystal that is really a metal.", "r²SCAN+U can choose the wrong magnetic order, or give one to a crystal that really has none."], "values": {"mean_charges_e": {"Cr": 1.94, "Ti": 2.42, "Mo": 2.69, "O": -1.17}, "mean_basin_volumes_Å3": {"Cr": 7.6, "Ti": 6.8, "Mo": 9.4, "O": 11.8}}, "structure": {"cell": {"a": 4.568, "c": 9.087}, "sites": [["Cr", "2a", 0, 0, 0], ["Ti", "2a", 0, 0, 0.3379], ["Mo", "2a", 0, 0, 0.667], ["O", "4c", 0.1961, 0.1961, 0.4954], ["O", "4c", 0.1963, 0.1963, 0.8331], ["O", "4c", 0.2014, 0.2014, 0.1662]], "relaxed_in": "r²SCAN+U (U = 1 eV on Cr, 1.4 eV on Ti and 2.7 eV on Mo)", "starting_structure": "a calculated one from the Alexandria database"}, "ground_state": {"method": "r²SCAN+U", "program": "our DFT code", "energy_above_hull_meV_per_atom": 10, "magnetic_order": "ferromagnetic"}, "run_times": {"this_property": ["Our DFT code, r²SCAN+U single point with Bader charges (18 atoms, 196 k-points, spin-polarised): 64 s on 4 vCPUs (AMD EPYC)."]}}